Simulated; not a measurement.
{"formula": "BaEuI2Br2", "space_group": "P2/c", "property": "band gap", "method": {"name": "HSE06, without phonons or spin–orbit coupling, but for the values that name the coupling", "program": "our DFT code", "known_error": "In our tests on three rock-salt chalcogenides of divalent europium, HSE06's gap was 1 to 1.5 eV narrower than the measured one, and we have no test on its other compounds."}, "notes": ["With divalent europium this gap depends on the code: VASP's is usually about 0.3 eV narrower than our DFT code's.", "That is with the moments along c, and is only an estimate, since a magnet's band edges may be other states in the two methods.", "The remaining notes are on the crystal's structure and ground state.", "r²SCAN can make the volume of a compound of divalent Eu 5% too small.", "r²SCAN puts europium's filled 4f states too high, so the real gap may be much wider than r²SCAN's.", "r²SCAN+rVV10 can choose the wrong magnetic order, or give one to a crystal that really has none."], "caution": "The crystal's structure or ground state is in some doubt; see the notes after the results.", "values": {"band_gap_eV": 3.68, "gap_type": "direct", "valence_top_at": "Γ", "conduction_bottom_at": "Γ", "least_direct_gap_eV": 3.68, "band_gap_with_spin_orbit_eV": 3.39}, "structure": {"cell": {"a": 7.688, "b": 8.022, "c": 7.946, "beta": 97.09}, "sites": [["Ba", "2e", 0, 0.25, 0.25], ["Eu", "2f", 0.5, 0.6602, 0.25], ["I", "4g", 0.2527, 0.055, 0.5846], ["Br", "4g", 0.2481, 0.4541, 0.9914]], "relaxed_in": "r²SCAN+rVV10", "starting_structure": "a calculated one, made by putting other elements into a structure from the Materials Project or the Crystallography Open Database and relaxing it with the learned potential PET-OMat"}, "ground_state": {"method": "r²SCAN+rVV10", "program": "our DFT code", "energy_above_hull_meV_per_atom": 94, "band_gap_eV": 1.62, "band_gap_with_spin_orbit_eV": 1.33, "magnetic_order": "ferromagnetic", "kind_of_order_is_decided_in_this_method": false}, "notes_on_the_results": {"notes": ["Both edges belong to the majority spin.", "The gap with spin–orbit coupling is HSE06's, less the 0.29 eV that the coupling takes from the gap in r²SCAN+rVV10 on this structure.", "The remaining notes are on the crystal's structure and ground state.", "The magnetic order is undecided, since the lowest states are too close to rank with confidence.", "The gap depends on the order: in r²SCAN+rVV10 and on the same k-points, another state, with opposed spins and no net moment, has a gap that is 0.05 eV wider."]}, "run_times": {"this_property": ["Our DFT code, HSE06 single point with band energies (12 atoms, 3×3×3 k-mesh, bands at 8 k-points, spin-polarised): 91 s on 16 vCPUs (Intel Xeon)."]}}